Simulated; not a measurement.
{"formula": "LiSc2SbO6", "space_group": "R3", "property": "effective masses", "method": {"name": "r²SCAN without spin–orbit coupling or phonons, as the bare bands' conductivity masses, averaged over each edge's carriers at 300 K", "program": "The DFT code and BoltzTraP2 26.3.1", "known_error": "We have no test on bands as narrow as its holes', whose masses depend strongly on the functional, and whose real carriers often hop as small polarons, while in our tests the electrons' masses of 12 semiconductors were 8% off HSE06's."}, "notes": ["A carrier's mass is the harmonic mean over directions.", "The distance to the next band is the least at one k-point, among the states within 0.1 eV of the edge.", "Coordinates of k are in the reciprocal axes of the conventional cell.", "The remaining notes are on the crystal's structure and ground state.", "The gap in r²SCAN is typically 20 to 30% too narrow, by our tests."], "caution": "Some of these results are doubtful; see the notes after them.", "structure": {"cell": {"a": 5.279, "c": 14.368}, "sites": [["Li", "3a", 0, 0, 0], ["Sc", "3a", 0, 0, 0.2277], ["Sc", "3a", 0, 0, 0.7328], ["Sb", "3a", 0, 0, 0.5299], ["O", "9b", 0.0024, 0.3533, 0.7974], ["O", "9b", 0.0493, 0.6766, 0.289]], "relaxed_in": "r²SCAN", "starting_structure": "a calculated one from the Alexandria database"}, "values": {"electron_mass_mₑ": 0.83, "electron_masses_by_direction_mₑ": {"in the ab plane": 0.87, "along c": 0.77}, "electron_density_of_states_mass_mₑ": 0.79, "effective_density_of_conduction_states_at_300_K_per_cm3": 1.8e+19, "conduction_bottom_at": "Γ", "distance_to_the_next_conduction_band_eV": 1.26, "hole_mass_mₑ": 9.3, "hole_masses_by_direction_mₑ": {"in the ab plane": 10, "along c": 7.9}, "hole_density_of_states_mass_mₑ": 23, "effective_density_of_valence_states_at_300_K_per_cm3": 2.7e+21, "valence_top_at": "near k = (0.39, 0.15, 0.4)", "distance_to_the_next_valence_band_eV": 0.0}, "ground_state": {"method": "r²SCAN", "program": "dft", "energy_above_hull_meV_per_atom": 42, "magnetic_order": "none"}, "notes_on_the_results": {"notes": ["HSE06 puts the valence top near k = (0, 0, 0.53), so the holes' masses may differ from these."]}, "run_times": {"this_property": ["r²SCAN single point with band energies, 2 runs (10 atoms, 98 k-points): 7 s (bands at 1 k-point) and 16 s (bands at 78 k-points) on 4 vCPUs (Intel Xeon).", "r²SCAN single point with band energies, 4 runs (10 atoms, 98 k-points): from 7 s (bands at 290 k-points) to 11 s (bands at 320 k-points) on 16 vCPUs, summing to 37 s.", "BoltzTraP2, band interpolation and Boltzmann transport (10 atoms, 7 bands, 538 irreducible k-points): 9 s on 4 vCPUs (Intel Xeon).", "Together these used 12 vCPU-minutes."]}}